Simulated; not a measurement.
{"formula": "SrFe2PN", "space_group": "Cmcm", "property": "orbital make-up of the electronic states", "method": {"name": "r²SCAN, with Löwdin's projections of the states", "program": "our DFT code", "known_error": "In our tests on 61 crystals, our DFT code and VASP agreed within 0.05 eV on a centre and 1 point on a share nine times in ten, but another choice of orbitals often changes a share by 10 to 60% of itself, and typically moves a centre by 0.1 eV, or by 0.3 for an early metal's d and 0.7 for a metal's p."}, "notes": ["Our DFT code projects the states on free atoms' orbitals, made orthogonal by Löwdin's method, and our own script averages over energy, so counts and shares are approximate.", "A shell's centre is the mean energy of the middle 80% of its filled states, over all its element's atoms, and its marks are the means around their 10% and 90% points. Its count includes its share of the bonds, so a formally empty shell has one too.", "What a shell has below the lowest energy that is counted, as in the 2s bands of N, O and F, is left out, so its count can be short.", "Energies are from the Fermi level, and states are counted down to −12 eV. A shell may have gaps between its marks, so its centre is a mean and needn't be a level. Weight in a distant band can pull a mark far out, and the centre too.", "Densities of states are of both spins, and are converged to about 5%, except beside narrow peaks and in dips. Those at the Fermi level are averaged over about 0.1 eV, so beside a steep edge they take in its tail.", "The rest of the states lies in shells that aren't named, such as most elements' outer s, or in no orbital, as between the atoms. Most metals' empty p shells aren't projected on, so their neighbours' counts and shares take in part of that weight.", "The empty d shell of Sr is projected on for the shares, and not for the counts.", "The d shell of Sr is wide enough to take in part of the neighbours' states, so its weight at the Fermi level can be too high.", "The remaining notes are on the crystal's structure and ground state.", "r²SCAN can give a metal moments that are too large, or that the real one lacks, and can choose the wrong order.", "r²SCAN puts the magnetic metals Cr, Fe and Co too low in energy beside many of their compounds, so this crystal's energy above the hull may be too high."], "caution": "The crystal's structure or ground state is in some doubt; see the notes after the results.", "values": {"filled_shells": {"Fe 3d": {"electrons_per_atom": 6.6, "centre_eV": -3.14, "lower_mark_eV": -5.2, "upper_mark_eV": -1.0}, "P 3p": {"electrons_per_atom": 4.2, "centre_eV": -4.15, "lower_mark_eV": -6.2, "upper_mark_eV": -1.5}, "N 2p": {"electrons_per_atom": 4.5, "centre_eV": -3.5, "lower_mark_eV": -5.5, "upper_mark_eV": -1.4}}, "states_at_the_fermi_level_per_eV_per_atom": 0.13, "mean_states_per_eV_per_atom_in_ranges_from_the_fermi_level": {"−1.5 to 0 eV": 0.5, "−0.3 to 0 eV": 0.29, "0 to 0.3 eV": 0.22, "0 to 1.5 eV": 0.6}, "shares_at_the_fermi_level_percent": {"Fe 3d": 72, "N 2p": 10, "Sr 4d": 6, "P 3p": 4, "the rest": 8}, "states_at_the_fermi_level_per_eV_per_atom_of_its_element": {"Sr 4d": 0.039, "Fe 3d": 0.23, "P 3p": 0.028, "N 2p": 0.063}}, "structure": {"cell": {"a": 3.721, "b": 10.905, "c": 7.142}, "sites": [["Sr", "4c", 0, 0.4577, 0.25], ["Fe", "8f", 0, 0.1666, 0.0522], ["P", "4c", 0, 0.7317, 0.25], ["N", "4a", 0, 0, 0]], "relaxed_in": "r²SCAN", "starting_structure": "a calculated one from the Alexandria database"}, "ground_state": {"method": "r²SCAN", "program": "our DFT code", "energy_above_hull_meV_per_atom": 45, "magnetic_order": "antiferromagnetic"}, "notes_on_the_results": {"notes": ["Within 1.5 eV of the Fermi level the density of states, per eV and atom and averaged over about 0.1 eV, is highest (1.13) at the upper end of that range. Within 1.5 eV of the Fermi level it is lowest (0.11) at +0.05 eV.", "The remaining notes are on the crystal's structure and ground state.", "The ground state's bands, in r²SCAN, touch or overlap only slightly, and that functional can close a real gap."]}, "run_times": {"this_property": ["Our DFT code, r²SCAN single point with density of states, 2 runs (20 atoms, 200 k-points, 972-point k-mesh for the density of states, spin-polarised): 60 to 82 s each on 16 vCPUs (AMD EPYC).", "Of these, the runs added for the analysis of the shells (methods run: r²SCAN) used 16 vCPU-minutes.", "Of these, the runs added for the analysis of the Fermi level (methods run: r²SCAN) used 22 vCPU-minutes.", "A calculation may also rest on runs that weren't added for it."]}}